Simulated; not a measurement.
{"formula": "Li2GeO3", "space_group": "Cmc2_1", "property": "lattice thermal conductivity", "of": {"temperature_K": 600}, "method": {"name": "the phonons' Boltzmann equation with three-phonon, four-phonon and isotope scattering, and wave-like tunnelling between branches, on forces from r²SCAN", "program": "The DFT code, phono3py 4.13 and FourPhonon 1.3, with our own scripts for the force constants", "known_error": "In our test of r²SCAN near 300 K on 44 crystals that are bonded in three dimensions, it lay typically 13% above single crystals' measured values and 50% above polycrystals', and one in ten was off by a factor of 2."}, "notes": ["The conductivity is a mean over directions, for the perfect lattice as it is at 0 K, whether or not that survives to this temperature.", "The force constants were fitted to the forces in 118 randomly displaced supercells, with Born charges found by perturbation theory with r²SCAN.", "The strongest bonds set the cubic forces' share, which says little of a loosely held atom.", "The carriers' medians are weighted by the heat that each mode carries, and that of the free path needn't be the product of the other two. These medians follow whichever modes still carry the heat, so more scattering can raise them.", "Branches are counted from the lowest at each wavevector.", "The phonons' mesh has 810 wavevectors, and a listed mode's share of the heat is that of all its equivalent wavevectors together. The modes nearest Γ also stand for the longer waves that the mesh misses, so their shares, and those of the lowest frequencies, depend on the mesh.", "Tunnelling between branches is in the conductivity, and is left out of the shares of the heat and of the medians.", "An element's sites are numbered in the order in which the structure lists them.", "Wavevectors q are in the reciprocal axes of the conventional cell.", "The remaining notes are on the crystal's structure and ground state.", "The gap in r²SCAN is typically 20 to 30% too narrow, by our tests."], "caution": "The crystal's structure or ground state is in some doubt; see the notes after the results.", "values": {"conductivity_W_per_m_K": 6.0, "conductivity_by_axis_W_per_m_K": {"a": 4.5, "b": 5.5, "c": 7.8}, "isotopically_pure_conductivity_W_per_m_K": 6.0, "conductivity_in_100_nm_grains_W_per_m_K": 4.5, "conductivity_by_axis_within_one_100_nm_grain_W_per_m_K": {"a": 3.3, "b": 4.2, "c": 6.2}, "frequency_below_which_heat_is_carried_in_100_nm_grains_cm-1": {"50%": 97, "90%": 307}, "percent_of_heat_by_the_lowest_three_branches_in_100_nm_grains": 66, "lattice_thermal_diffusivity_mm2_per_s": 1.7, "isochoric_heat_capacity_MJ_per_m3_K": 3.55, "heat_carriers": {"median_free_path_nm": 18, "median_speed_km_per_s": 3.3, "median_lifetime_ps": 5.4, "percent_of_heat_capacity_that_carries_half_the_heat": 0.99}, "frequency_below_which_heat_is_carried_cm-1": {"50%": 75, "90%": 275}, "percent_of_heat_by_frequency_cm-1": {"0 to 50": 28, "50 to 100": 36, "100 to 150": 13, "150 to 200": 6, "200 to 250": 5, "250 to 300": 5, "300 to 350": 3, "350 to 400": 1, "over 400": 4}, "percent_of_heat_by_branch": {"1": 28, "2": 31, "3": 15, "4": 2, "5": 2, "6": 2, "7 to 36": 19}, "modes_that_carry_the_most_heat": [{"branch": 2, "at": "q = (0, 0, 1/9)", "equivalent_wavevectors": 2, "frequency_cm-1": 29, "speed_km_per_s": 3.8, "lifetime_ps": 60, "percent_of_heat": 2.7}, {"branch": 1, "at": "q = (1/5, 1/9, 0)", "equivalent_wavevectors": 4, "frequency_cm-1": 33, "speed_km_per_s": 3.3, "lifetime_ps": 48, "percent_of_heat": 2.5}, {"branch": 2, "at": "q = (0, 1/9, 0)", "equivalent_wavevectors": 2, "frequency_cm-1": 27, "speed_km_per_s": 4.0, "lifetime_ps": 58, "percent_of_heat": 2.4}, {"branch": 1, "at": "q = (1/5, 1/9, 1/9)", "equivalent_wavevectors": 8, "frequency_cm-1": 42, "speed_km_per_s": 3.5, "lifetime_ps": 19, "percent_of_heat": 2.0}, {"branch": 1, "at": "q = (0, 0, 1/9)", "equivalent_wavevectors": 2, "frequency_cm-1": 28, "speed_km_per_s": 3.5, "lifetime_ps": 50, "percent_of_heat": 1.9}, {"branch": 2, "at": "q = (1/5, 1/9, 1/9)", "equivalent_wavevectors": 8, "frequency_cm-1": 44, "speed_km_per_s": 3.5, "lifetime_ps": 18, "percent_of_heat": 1.9}, {"branch": 1, "at": "q = (1/5, 0, 1/9)", "equivalent_wavevectors": 4, "frequency_cm-1": 37, "speed_km_per_s": 3.6, "lifetime_ps": 27, "percent_of_heat": 1.7}, {"branch": 2, "at": "q = (1/5, 1/9, 0)", "equivalent_wavevectors": 4, "frequency_cm-1": 37, "speed_km_per_s": 3.8, "lifetime_ps": 24, "percent_of_heat": 1.6}], "heat_capacity_weighted_anharmonic_linewidth_percent_of_frequency": 3.7, "cubic_forces_at_classical_thermal_displacements_percent_of_harmonic": 25, "four_phonon_percent_of_heat_carrying_phonons_scattering": 12, "tunnelling_percent_of_conductivity": 10}, "structure": {"cell": {"a": 9.583, "b": 5.449, "c": 4.852}, "sites": [["Li", "8b", 0.1755, 0.158, 0], ["Ge", "4a", 0, 0.3209, 0.4912], ["O", "4a", 0, 0.3655, 0.8621], ["O", "8b", 0.1532, 0.1813, 0.3974]], "relaxed_in": "r²SCAN", "starting_structure": "a measured one from the Crystallography Open Database"}, "ground_state": {"method": "r²SCAN", "program": "dft", "energy_above_hull_meV_per_atom": 5, "magnetic_order": "none"}, "notes_on_the_results": {"notes": ["The conductivity would be 14% higher without four-phonon scattering, and 1% lower in the relaxation-time approximation.", "Our own correction for the longest sound waves, which phono3py's mesh samples poorly, gives 11% of the conductivity.", "The grains' walls are taken to scatter every phonon. The conductivity in grains includes 0.58 W/(m K) of tunnelling, which was calculated again with the walls' scattering added to the modes' widths. The values by axis within one grain include tunnelling.", "Tunnelling isn't calculated again for the mean values without four-phonon scattering and with one isotope of each element, but is held at 0.58 W/(m K).", "By the fitted force constants, the lowest optical mode at Γ is 155 cm⁻¹, moving the atoms mostly along a, with 62% of its kinetic energy on Ge and 32% on O (30% on O2); and the lowest mode of the waves that double the cell, at q = (1/2, 1/2, 0), is 97 cm⁻¹, moving the atoms mostly along a, with 60% of its kinetic energy on Ge and 36% on O (18% on O2 and 18% on O1). A mode can be low because its atoms are heavy, so these shares needn't show which atom is held most loosely.", "A separate calculation of its harmonic spectrum, by frozen waves, found no imaginary mode at its own wavevectors.", "The remaining notes are on the crystal's structure and ground state.", "The crystal lies 5 meV per atom above another structure of this formula, one built by analogy with a form of Li₂SnO₃, in space group C2/c."]}, "run_times": {"this_property": ["Drawing of randomly displaced supercells: 2 s on 4 vCPUs (AMD EPYC).", "r²SCAN single point, 120 runs: from 5 s (36 atoms, 12 k-points) to 51 s (60 atoms, 12 k-points) on 4 vCPUs, summing to 29 min.", "r²SCAN single point, 2 runs (60 atoms): 9 s (2×2×2 k-mesh) and 10 s (9 k-points) on 16 vCPUs.", "r²SCAN DFPT permittivity and Born charges with their ground state (12 atoms, 96 k-points, further k-points of its own for the field's response): 11 s on 4 vCPUs (Intel Xeon 6975P-C).", "phono3py and FourPhonon, phonon Boltzmann transport with three-phonon scattering and randomly sampled four-phonon processes, after a fit of force constants to given forces (12 atoms, 810 three-phonon q-points): 4.9 min on 16 vCPUs (Intel Xeon).", "Together these used 3.4 vCPU-hours."]}}